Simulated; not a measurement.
{"formula": "Sr3Al3TaSi2O14", "space_group": "P321", "property": "band gap", "method": {"name": "HSE06, without phonons or spin–orbit coupling, but for the values that name the coupling", "program": "dft", "known_error": "In our tests on 35 oxides of early transition metals to which it gave over 4 eV, HSE06's gap was always wider than the measured one, mostly an edge of absorption, by 1.0 eV on average."}, "notes": ["The change that spin–orbit coupling makes to the gap is from HSE06 made self-consistent with it."], "structure": {"cell": {"a": 8.234, "c": 5.006}, "sites": [["Sr", "3e", 0.4262, 0, 0], ["Al", "3f", 0.7419, 0, 0.5], ["Ta", "1a", 0, 0, 0], ["Si", "2d", "1/3", "2/3", 0.4712], ["O", "2d", "1/3", "2/3", 0.7902], ["O", "6g", 0.1032, 0.223, 0.7638], ["O", "6g", 0.1651, 0.6938, 0.3415]], "relaxed_in": "r²SCAN", "starting_structure": "a calculated one from the Materials Cloud three-dimensional crystals database, as copied in the data set Massive Atomic Diversity"}, "values": {"band_gap_eV": 6.41, "gap_type": "indirect", "valence_top_at": "K", "conduction_bottom_at": "Γ", "least_direct_gap_eV": 6.46, "least_direct_gap_at": "Γ", "band_gap_with_spin_orbit_eV": 6.38, "least_direct_gap_with_spin_orbit_eV": 6.43}, "ground_state": {"method": "r²SCAN", "program": "dft", "energy_above_hull_meV_per_atom": 0, "band_gap_eV": 5.29, "band_gap_with_spin_orbit_eV": 5.23, "magnetic_order": "none"}, "run_times": {"this_property": ["HSE06 single point with band energies, 2 runs (23 atoms): 57 s (16 k-points, bands at 1 k-point) and 80 s (36 k-points, bands at 5 k-points) on 16 vCPUs (AMD EPYC).", "HSE06+SOC single point with band energies (23 atoms, 16 k-points, bands at 1 k-point): 1.9 min on 16 vCPUs (AMD EPYC).", "Together these used 68 vCPU-minutes."]}}